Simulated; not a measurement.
{"formula": "Co3O4", "space_group": "Fd-3m", "property": "pair of antisites", "of": {"defect": "Co and O on each other's sites", "ends_as": "another defect, in which an exchanged atom lies far from the site that it was given", "charge": 0}, "method": {"name": "r²SCAN+U (U = 2.3 eV on Co) supercell, relaxed in a fixed cell", "program": "dft", "known_error": "It wasn't checked against measurement; in our tests larger cells changed it by up to 0.52 eV, and may change it by more where the two atoms aren't neighbours or leave their sites."}, "notes": ["Two nearby atoms of unlike elements, from among Co and O, were exchanged in an antiferromagnetic supercell of 112 atoms that repeats every 11.4 Å, and all atoms were relaxed in the fixed cell.", "Only the neutral defect was calculated, though in a crystal with a gap a charged one may cost less.", "An element's sites are numbered in the order in which the structure lists them.", "The remaining notes are on the crystal's structure and ground state.", "In our tests on oxides, the gap in r²SCAN with a U missed measured ones by 0.5 eV on average, and was about as often too wide as too narrow.", "r²SCAN+U can choose the wrong magnetic order, or give one to a crystal that really has none."], "caution": "Some of these results are doubtful; see the notes after them.", "values": {"energy_to_exchange_two_nearby_atoms_eV": 12.25}, "structure": {"origin_choice": 2, "cell": {"a": 8.085}, "sites": [["Co", "8a", 0.125, 0.125, 0.125], ["Co", "16d", 0.5, 0.5, 0.5], ["O", "32e", 0.2639, 0.2639, 0.2639]], "relaxed_in": "r²SCAN+U (U = 2.3 eV on Co)", "starting_structure": "a measured one from the Crystallography Open Database"}, "ground_state": {"method": "r²SCAN+U", "program": "dft", "energy_above_hull_meV_per_atom": 0, "magnetic_order": "antiferromagnetic"}, "notes_on_the_results": {"notes": ["Those differ slightly, which adds to the error of any difference between the runs, and can by itself fail a check.", "The cheapest pair that stays exchanged is Co2–O (4.47 Å), whose exchange takes 12.25 eV.", "The exchanged O ends 1.7 Å and the exchanged Co ends 1.3 Å from the site that it was given, so the energy is that of what the swap turns into, and not of a plain pair of antisites. The distances that shorten by 0.4 Å or more, to under 3.6 Å, are 1 Co–Co from 3.50 to 2.37 Å, 1 Co–O from 3.35 to 1.86 Å, 1 O–O from 1.91 to 1.35 Å, 1 Co–O from 2.87 to 1.96 Å, 1 Co–Co from 3.39 to 2.68 Å, 1 Co–O from 3.18 to 2.09 Å and 23 more, which may include new bonds. In all, 2 Co and 1 O move by 1.3 to 1.7 Å.", "The exchanged atoms' moments: Co +2.4 μB, against +0.0 on its own site. Each is counted in a sphere whose size follows the atom's shortest bond, so part of a change can come from that. It has a net moment of 4.00 μB. The crystal's gap in r²SCAN+U is 2.38 eV, and the swap leaves 8.0 electrons in it, about 0.6 eV above the valence band (from 0.4 to 0.8 eV in this cell), and 1.0 empty states in it, about 1.1 eV above the valence band, and 2.0 empty states in it, about 2.0 eV above the valence band. Further empty levels lie down to about 0.2 eV under the conduction band, and further filled levels lie up to about 0.2 eV above the valence band.", "With a U, electrons can settle in several states. Those beside the swap weren't fully searched, and no start moved an electron between atoms, so a lower state may have been missed.", "A learned potential (PET-OMat) gave DFT its first guesses. It also pushed the atoms around this pair to look for other minima, and the lowest that it reached in that way led DFT to the form that counts. Also relaxed: another Co2–O (4.47 Å) from its first guess, 0.11 eV higher; Co2–O (4.47 Å) from its first guess, 0.18 eV higher; Co2–O (3.31 Å) from a pushed guess, 0.43 eV higher; another Co2–O (4.47 Å) from a pushed guess, 0.54 eV higher; Co1–O (3.39 Å), 0.70 eV higher. Co2–O (1.91 Å), Co2–O (1.92 Å), another Co2–O (1.92 Å), Co2–O (3.57 Å), Co1–O (1.95 Å), Co1–O (1.94 Å), another Co2–O (3.57 Å) and another Co1–O (3.39 Å) don't count, since on relaxing one of the two atoms goes back to its own site. But the exchange of Co1–O (1.95 Å) then leaves another defect, with an atom of O 1.6 Å from the nearest O site. That takes only about 7.8 eV, on the relaxation's k-points and with no further check, so the crystal may disorder more easily than its swap suggests. Further pairs were relaxed only with that potential, which puts another Co2–O (3.31 Å) higher, though it can misrank them, but can't rule out Co2–O (4.67 Å) and another Co2–O (4.67 Å)."]}, "run_times": {"this_property": ["The learned potential PET-OMat, relaxations of a supercell with an antisite pair, 2 runs (112 atoms): 3.4 min (8 defect positions) and 4.2 min (7 defect positions) on 16 vCPUs.", "r²SCAN+U relaxation in a fixed cell, 20 runs (112 atoms, 9 k-points, spin-polarised): from 3.2 min (6 steps) to 45 min (27 steps) on 16 vCPUs, summing to 5.6 h.", "r²SCAN+U single point, 16 runs (112 atoms, spin-polarised): from 1.9 min (9 k-points) to 15 min (16 k-points) on 16 vCPUs (AMD EPYC), summing to 1.8 h.", "r²SCAN+U single point, 2 runs (28 atoms, spin-polarised): 16 s (36 k-points) and 18 s (64 k-points) on 4 vCPUs (AMD EPYC).", "r²SCAN+U single point, with its SCF unconverged (112 atoms, 9 k-points, spin-polarised): 33 min on 16 vCPUs (AMD EPYC).", "r²SCAN+U single point (112 atoms, 9 k-points, spin-polarised): 46 min on 32 vCPUs (AMD EPYC).", "r²SCAN+U single point (112 atoms, 9 k-points, spin-polarised): 37 min on 16 vCPUs (AMD EPYC).", "r²SCAN+U relaxation in a fixed cell (112 atoms, 9 k-points, spin-polarised, 10 steps): 2.3 h on 16 vCPUs (AMD EPYC).", "Together these used 201 vCPU-hours.", "Its runs, timed or not, include those on the perfect crystal."]}}